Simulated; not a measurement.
{"formula": "CdP2", "space_group": "Pna2_1", "property": "surface energy and band edges", "of": {"face": "(0 1 0)", "termination": "P, with Cd at 0.68 Å beneath it as cut"}, "method": {"name": "r²SCAN on a slab, with HSE06 for the band edges that are marked so", "program": "dft", "known_error": "In our tests on ten faces, ionisation energies were on average 0.4 eV off in HSE06 and 0.8 in r²SCAN, and up to 1.1 and 1.7 too low (MgO), and seven faces' affinities 0.3 and 0.4 eV off on average, and up to 0.9 and 1.2; the surface energy is untested."}, "notes": ["The band edges are the crystal's own, and leave out the face's states in the gap.", "The cut breaks 11.6 Cd–P (2.59 to 2.62 Å) bonds per nm², for the two new faces together.", "The slab is bare and stoichiometric. A learned potential (PET-OMat) chose its cut and starting positions, from which r²SCAN relaxed it, with its middle held. A reconstruction may have been missed.", "The remaining notes are on the crystal's structure and ground state.", "The gap in r²SCAN is typically 20 to 30% too narrow, by our tests."], "caution": "Some of these results are doubtful; see the notes after them.", "values": {"surface_energy_J_per_m2": 0.87, "ionisation_energy_eV": 5.2, "electron_affinity_eV": 3.57, "ionisation_energy_hse06_eV": 5.41, "electron_affinity_hse06_eV": 3.3, "gap_at_face_eV": 0.34, "filled_surface_states_above_valence_top_eV": 0.48, "empty_surface_states_below_conduction_bottom_eV": 0.81, "tensile_surface_stress_averaged_over_directions_N_per_m": 0.5, "outer_atoms_move_out_from_slab_middle_A": {"P": {"least": -0.56, "greatest": -0.02}}}, "structure": {"cell": {"a": 9.932, "b": 5.434, "c": 5.202}, "sites": [["Cd", "4a", 0.1521, 0.101, 0], ["P", "4a", 0.0065, 0.7259, 0.1488], ["P", "4a", 0.1201, 0.441, 0.3456]], "relaxed_in": "r²SCAN", "starting_structure": "a measured one from the Crystallography Open Database", "slab": {"atoms": 72, "thickness_A": 16.3, "surface_cell": {"a": 9.93, "b": 10.4, "gamma": 90.0}}}, "ground_state": {"method": "r²SCAN", "program": "dft", "energy_above_hull_meV_per_atom": 0, "magnetic_order": "none"}, "notes_on_the_results": {"notes": ["Relaxing doubles the face's cell.", "It moves Cd atoms by up to 2.0 Å, so the values are of a face that has rearranged, and may no longer end as it was cut.", "Another cut of this face gives 0.82 J/m², as the mean of its two sides."]}, "run_times": {"this_property": ["The learned potential PET-OMat, screening and relaxations of candidate slabs, 3 runs (at most 128 atoms): from 90 s (1 face) to 3.1 min (12 faces) on 16 vCPUs (AMD EPYC), summing to 6.5 min.", "r²SCAN relaxation in a fixed cell, 9 runs (cell with vacuum): from 49 s (24 atoms, 12 k-points, 3 steps) to 16 min (72 atoms, 9 k-points, 7 steps) on 16 vCPUs, summing to 42 min.", "r²SCAN single point, 7 runs: from 6 s (12 atoms, 48 k-points) to 48 s (36 atoms, 6 k-points, cell with vacuum) on 4 vCPUs (AMD EPYC), summing to 2.4 min.", "r²SCAN single point, 12 runs: from 18 s (36 atoms, 16 k-points, cell with vacuum) to 4.1 min (36 atoms, 66 k-points, cell with vacuum) on 16 vCPUs (AMD EPYC), summing to 17 min.", "r²SCAN single point with band energies, 3 runs (cell with vacuum): from 2.5 min (36 atoms, 16 k-points, bands at 38 k-points) to 15 min (72 atoms, 9 k-points, bands at 14 k-points) on 16 vCPUs, summing to 22 min.", "r²SCAN single point with band energies, 2 runs (12 atoms, bands at 1 k-point): 6 s (32 k-points) and 8 s (54 k-points) on 4 vCPUs (AMD EPYC).", "HSE06 single point with band energies (12 atoms, 54 k-points, bands at 8 k-points): 2.4 min on 16 vCPUs (Intel Xeon).", "HSE06 single point, 4 runs (cell with vacuum): from 2.1 min (24 atoms, 9 k-points) to 19 min (24 atoms, 12 k-points) on 16 vCPUs (AMD EPYC), summing to 42 min.", "Together these used 35 vCPU-hours.", "These runs were for 4 cuts of its faces together."]}}